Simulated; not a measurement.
{"material": "amorphous SiO₂/largely crystalline HfO₂ with an oxide layer of 75% Na and 25% Mo", "family": "dipole layers between amorphous silica and largely crystalline hafnia", "design": {"dopant": "Na", "codopant": "Mo", "share": 25}, "added_cations_1e14_per_cm2": {"Mo": 1.81, "Na": 5.44}, "method": "Learned potentials made this structure. NEP89 quenched the two films, and PET-MAD relaxed them, and then, with every mass set to 25 u, melted the middle of the stack at 5000 K, held it at 3200 K for 4.5 ps, cooled it to 1400 K in 9 ps and then to 100 K, and relaxed it. r²SCAN at 500 eV (PAW, Γ point, dipole correction) then relaxed it for up to 12 steps, towards 0.12 eV/Å. Atoms tagged 0 stayed where the potentials put them, and those tagged 2 moved as one body. The undoped stacks' and crystalline oxides' values were calculated beforehand in the DFT code, with the same PAW files. A threshold shift is the vacuum step of a blank, which is the same stack with a layer of HfO₂, less this stack's.", "check_against_measurements": "This method missed its check: for six elements, differences between mean shifts were 0.32 V off, where 0.25 was allowed and predicting no change gives 0.44. That supports a large change's direction, and not its size. The other quantities are unchecked. No measured shift was compared for Mo. No measured shift was compared for Na.", "limits": "There is no silicon channel, gate metal or fixed charge, and the layer was put at the interface by hand. The potentials have no explicit long-range electrostatics. PET-MAD's energies favour large dipoles more than r²SCAN's do, so it probably exaggerates differences between layers. The slab's free faces can set its gap. The melt's height is fixed by an assumed volume for each oxide, which the added thickness mostly repeats.", "note": "This is one small glass. Its step scatters from glass to glass by 0.6 to 1.2 V, depending on the layer, so only the mean of many is a prediction. A state's shares are as the DFT code divides it among the atoms, and another division would give other shares.", "zero_of_the_shifts": "The blank only adds HfO₂ to HfO₂, which should shift nothing, yet its vacuum step lies 0.26 ± 0.05 V from that of the stack with no layer, for an unknown cause. So the zero of these shifts is unsure by about that much, and those from the blank were mostly more negative than the measured ones.", "threshold_shift_of_all_cells_V": {"mean": -1.388, "standard_error": 0.07, "cells": 127, "mean_from_the_stack_with_no_layer": -1.122}, "r2SCAN": {"vacuum_step_hafnia_less_silica_eV": 0.155, "slab_gap_eV": 2.441, "highest_filled_state_shares": {"O": 0.96, "Si": 0.0, "Hf": 0.04, "Na": 0.0, "Mo": 0.0}, "lowest_empty_state_shares": {"O": 0.38, "Si": 0.01, "Hf": 0.02, "Na": 0.0, "Mo": 0.59}, "threshold_shift_V": -1.52, "largest_force_left_eV_per_angstrom": 0.108, "dopants": {"Mo": {"effective_coordination_number": 4.56, "oxygen_bond_angstrom": 1.835, "share_of_its_oxygens_on_Si": 0.11, "share_of_its_oxygens_on_Hf": 0.56}, "Na": {"effective_coordination_number": 4.55, "oxygen_bond_angstrom": 2.444, "share_of_its_oxygens_on_Si": 0.36, "share_of_its_oxygens_on_Hf": 0.64}}, "Si_O_Si_bridges": 44, "oxygens_on_one_Si": 8, "O_O_bonds": 0}, "structure_from_the_learned_potentials": {"cell_angstrom": [10.5, 10.5, 29.0], "elements": "O O O O O Si Si O Si Si Si Si O O O O O O Si O O O Si O Si Si O Si Si O O O O O O Si O O O O Si O O O O Si Si Si O O O Si Si Si O O O O O O O Si O O O Si O O Si Si O O Hf O O O Hf Hf O O O O Hf O O Hf O O Hf O Hf O O O Hf O O O O O Hf Hf O O O O O O O Hf O O O O O O O Hf Hf Hf Hf O O O O O Hf O O Hf Hf O O Hf Hf O O Hf Hf O Hf Hf O O O O O Na Na Mo O Mo O O O Na Na Na O O Na", "tags": "00011101110100101100001110110011101000110001010010101100001001111000111112211211212111211122221112222112222221121112112221112222221211211211122111111111111111111", "positions_angstrom": [[0.65, 7.372, 8.737], [7.923, 1.244, 8.965], [8.606, 9.774, 5.952], [2.543, 2.945, 13.219], [3.192, 9.862, 10.357], [8.194, 6.455, 9.989], [7.054, 9.508, 6.395], [7.176, 6.212, 11.19], [8.216, 2.789, 9.294], [5.846, 5.434, 11.667], [3.577, 5.791, 7.327], [4.153, 7.654, 12.432], [9.646, 9.429, 8.26], [1.666, 3.479, 5.4], [8.905, 7.908, 10.175], [0.365, 2.667, 7.498], [0.398, 3.962, 12.161], [3.271, 7.156, 11.108], [6.63, 6.561, 7.13], [2.725, 1.775, 7.022], [2.504, 6.864, 6.728], [7.392, 6.573, 8.575], [2.728, 1.383, 12.836], [1.579, 0.964, 11.686], [7.085, 2.955, 11.97], [6.426, 0.661, 8.703], [5.684, 0.292, 10.089], [9.612, 4.092, 11.241], [10.016, 9.482, 6.692], [9.395, 3.806, 5.628], [9.593, 2.827, 10.176], [9.355, 5.334, 10.213], [5.022, 9.025, 11.954], [0.58, 0.2, 6.509], [7.171, 1.475, 12.475], [1.262, 1.297, 7.512], [8.175, 3.65, 7.941], [7.003, 2.709, 5.701], [7.021, 3.21, 10.313], [4.95, 5.311, 10.321], [0.353, 3.848, 6.352], [1.536, 0.612, 8.94], [5.041, 6.431, 7.419], [4.15, 1.124, 12.049], [3.737, 4.37, 6.581], [0.248, 3.44, 18.381], [5.783, 1.675, 6.01], [3.136, 2.977, 6.016], [8.479, 3.775, 12.357], [4.432, 2.27, 5.283], [2.804, 0.411, 14.114], [7.929, 3.869, 6.354], [3.381, 5.702, 10.313], [1.7, 10.471, 10.398], [6.676, 9.743, 7.968], [6.801, 7.912, 6.225], [5.627, 1.62, 7.645], [6.175, 0.134, 5.569], [5.204, 6.461, 12.713], [0.434, 5.36, 6.968], [0.163, 8.031, 6.275], [10.224, 8.497, 9.441], [0.556, 9.335, 10.538], [5.943, 4.021, 12.459], [3.508, 7.878, 13.879], [0.928, 6.899, 7.181], [2.892, 5.455, 8.759], [7.207, 5.324, 6.243], [4.516, 10.35, 11.131], [1.898, 4.335, 12.648], [2.616, 4.65, 11.241], [1.802, 5.493, 13.733], [7.783, 3.074, 17.842], [1.447, 0.205, 21.704], [10.191, 8.311, 23.714], [6.64, 7.041, 20.13], [4.619, 7.963, 15.885], [3.194, 1.622, 22.187], [0.503, 9.908, 19.018], [6.077, 9.635, 19.061], [6.695, 0.252, 23.658], [0.674, 2.015, 19.114], [10.192, 6.87, 22.19], [9.399, 6.903, 12.715], [1.439, 4.407, 17.972], [8.337, 5.904, 19.539], [4.942, 7.985, 21.9], [3.085, 6.864, 19.999], [1.316, 8.129, 19.548], [4.253, 4.387, 18.281], [4.943, 9.458, 23.289], [8.454, 5.457, 21.704], [3.193, 0.253, 23.66], [8.44, 7.983, 21.902], [8.123, 6.593, 16.157], [8.343, 7.128, 17.985], [10.211, 9.85, 16.181], [6.689, 8.311, 23.717], [4.943, 2.736, 21.897], [6.695, 5.501, 23.659], [4.944, 4.208, 23.287], [5.932, 0.54, 17.618], [0.778, 8.707, 14.011], [10.196, 5.502, 23.664], [3.194, 5.503, 23.662], [3.194, 8.313, 23.715], [8.454, 0.205, 21.704], [1.446, 5.455, 21.705], [10.196, 0.251, 23.662], [10.092, 0.631, 17.713], [3.181, 6.186, 16.055], [8.444, 2.734, 21.902], [3.09, 9.427, 19.612], [8.189, 0.85, 18.072], [4.049, 0.943, 17.784], [1.443, 7.983, 21.903], [9.876, 2.711, 17.123], [4.891, 8.236, 19.616], [3.192, 6.873, 22.189], [6.691, 6.872, 22.19], [1.444, 9.458, 23.29], [6.896, 4.475, 19.15], [0.395, 1.005, 14.342], [1.417, 7.256, 17.849], [4.948, 0.209, 21.704], [10.195, 3.061, 23.711], [8.444, 9.457, 23.289], [6.692, 3.062, 23.713], [1.446, 2.734, 21.9], [1.446, 4.207, 23.289], [2.527, 0.758, 18.939], [3.196, 3.061, 23.714], [4.461, 7.473, 17.852], [1.616, 7.048, 15.07], [6.693, 1.624, 22.188], [10.119, 7.053, 20.106], [6.131, 6.72, 15.711], [8.447, 4.207, 23.289], [5.065, 3.498, 19.779], [6.272, 2.042, 19.353], [2.896, 5.855, 18.026], [10.195, 1.62, 22.187], [4.945, 5.458, 21.703], [3.398, 2.118, 20.099], [5.617, 9.68, 16.108], [8.114, 8.296, 14.876], [8.009, 4.626, 16.481], [9.696, 1.269, 12.437], [7.404, 9.542, 11.194], [9.471, 8.295, 13.695], [1.624, 0.9, 16.861], [1.341, 10.403, 15.35], [9.48, 4.174, 19.108], [10.148, 6.61, 15.382], [6.47, 2.275, 16.617], [8.191, 9.253, 19.786], [10.01, 4.093, 15.143], [6.871, 0.158, 14.354], [2.426, 8.883, 15.889], [8.96, 9.653, 12.706], [5.44, 4.451, 16.05]]}, "structure_after_r2SCAN": {"cell_angstrom": [10.5, 10.5, 29.0], "elements": "O O O O O Si Si O Si Si Si Si O O O O O O Si O O O Si O Si Si O Si Si O O O O O O Si O O O O Si O O O O Si Si Si O O O Si Si Si O O O O O O O Si O O O Si O O Si Si O O Hf O O O Hf Hf O O O O Hf O O Hf O O Hf O Hf O O O Hf O O O O O Hf Hf O O O O O O O Hf O O O O O O O Hf Hf Hf Hf O O O O O Hf O O Hf Hf O O Hf Hf O O Hf Hf O Hf Hf O O O O O Na Na Mo O Mo O O O Na Na Na O O Na", "tags": "00011101110100101100001110110011101000110001010010101100001001111000111112211211212111211122221112222112222221121112112221112222221211211211122111111111111111111", "positions_angstrom": [[0.65, 7.372, 8.737], [7.923, 1.244, 8.965], [8.606, 9.774, 5.952], [2.538, 3.055, 13.195], [3.209, 9.925, 10.371], [8.195, 6.464, 9.982], [7.054, 9.508, 6.395], [7.153, 6.269, 11.171], [8.191, 2.791, 9.297], [5.817, 5.496, 11.652], [3.577, 5.791, 7.327], [4.123, 7.753, 12.362], [9.646, 9.429, 8.26], [1.666, 3.479, 5.4], [8.904, 7.915, 10.132], [0.365, 2.667, 7.498], [0.391, 3.965, 12.101], [3.317, 7.277, 10.986], [6.63, 6.561, 7.13], [2.725, 1.775, 7.022], [2.504, 6.864, 6.728], [7.392, 6.573, 8.575], [2.694, 1.496, 12.789], [1.573, 1.061, 11.618], [7.062, 3.012, 11.971], [6.426, 0.661, 8.703], [5.693, 0.327, 10.09], [9.601, 4.109, 11.211], [10.016, 9.482, 6.692], [9.395, 3.806, 5.628], [9.564, 2.824, 10.174], [9.332, 5.325, 10.157], [5.039, 9.118, 11.952], [0.58, 0.2, 6.509], [7.15, 1.533, 12.465], [1.262, 1.297, 7.512], [8.175, 3.65, 7.941], [7.003, 2.709, 5.701], [7.0, 3.239, 10.304], [4.926, 5.317, 10.313], [0.353, 3.848, 6.352], [1.536, 0.612, 8.94], [5.041, 6.431, 7.419], [4.135, 1.25, 12.009], [3.737, 4.37, 6.581], [-0.006, 3.587, 18.112], [5.783, 1.675, 6.01], [3.136, 2.977, 6.016], [8.463, 3.837, 12.334], [4.432, 2.27, 5.283], [2.748, 0.47, 14.025], [7.929, 3.869, 6.354], [3.371, 5.77, 10.306], [1.71, 10.501, 10.402], [6.676, 9.743, 7.968], [6.801, 7.912, 6.225], [5.627, 1.62, 7.645], [6.175, 0.134, 5.569], [5.152, 6.541, 12.66], [0.434, 5.36, 6.968], [0.163, 8.031, 6.275], [10.238, 8.509, 9.445], [0.591, 9.337, 10.53], [5.943, 4.098, 12.459], [3.408, 8.001, 13.756], [0.928, 6.899, 7.181], [2.892, 5.455, 8.759], [7.207, 5.324, 6.243], [4.519, 10.448, 11.148], [1.822, 4.446, 12.699], [2.573, 4.845, 11.324], [1.547, 5.544, 13.81], [7.557, 3.27, 17.521], [1.132, 0.377, 21.4], [9.877, 8.482, 23.41], [6.338, 7.196, 19.833], [4.417, 8.154, 15.709], [2.88, 1.794, 21.884], [0.161, 9.997, 18.697], [5.836, 9.805, 18.818], [6.381, 0.424, 23.355], [0.375, 2.146, 18.844], [9.878, 7.042, 21.887], [9.476, 6.906, 12.494], [1.208, 4.543, 17.745], [8.024, 6.054, 19.259], [4.628, 8.157, 21.597], [2.746, 7.0, 19.695], [1.004, 8.234, 19.185], [4.013, 4.473, 18.013], [4.629, 9.63, 22.985], [8.14, 5.629, 21.401], [2.879, 0.425, 23.357], [8.126, 8.155, 21.599], [7.824, 6.718, 15.888], [8.048, 7.271, 17.703], [9.951, 10.025, 15.862], [6.375, 8.483, 23.413], [4.629, 2.908, 21.593], [6.38, 5.673, 23.356], [4.629, 4.38, 22.984], [5.688, 0.714, 17.386], [0.69, 8.776, 13.922], [9.882, 5.674, 23.36], [2.879, 5.675, 23.358], [2.88, 8.485, 23.411], [8.14, 0.377, 21.401], [1.131, 5.627, 21.401], [9.881, 0.423, 23.358], [9.822, 0.791, 17.408], [3.048, 6.277, 15.887], [8.129, 2.906, 21.598], [2.76, 9.549, 19.324], [7.914, 1.048, 17.727], [3.791, 1.059, 17.55], [1.128, 8.155, 21.6], [9.663, 2.875, 16.82], [4.618, 8.456, 19.376], [2.878, 7.045, 21.886], [6.377, 7.044, 21.887], [1.129, 9.63, 22.986], [6.633, 4.598, 18.829], [0.366, 1.17, 14.078], [1.155, 7.337, 17.425], [4.634, 0.381, 21.4], [9.881, 3.233, 23.408], [8.13, 9.629, 22.986], [6.377, 3.234, 23.41], [1.132, 2.906, 21.597], [1.132, 4.379, 22.986], [2.242, 0.891, 18.672], [2.881, 3.233, 23.41], [4.224, 7.625, 17.654], [1.392, 7.203, 15.194], [6.378, 1.796, 21.885], [9.824, 7.212, 19.786], [5.863, 6.849, 15.512], [8.132, 4.379, 22.985], [4.81, 3.587, 19.53], [6.035, 2.13, 19.264], [2.72, 5.944, 17.838], [9.88, 1.792, 21.884], [4.63, 5.63, 21.399], [3.093, 2.276, 19.804], [5.488, 9.836, 15.892], [7.837, 8.28, 14.447], [7.81, 4.752, 16.126], [9.618, 1.278, 12.256], [7.298, 9.33, 11.181], [9.402, 8.262, 13.522], [1.378, 1.014, 16.636], [1.163, 10.502, 15.124], [9.221, 4.34, 18.81], [9.866, 6.834, 15.183], [6.112, 2.516, 16.455], [7.968, 9.4, 19.489], [9.817, 4.291, 14.814], [6.904, 0.046, 14.203], [2.306, 9.048, 15.796], [8.998, 9.651, 12.514], [5.033, 4.591, 15.772]]}, "run_times": ["melt and quench of 2 cells with the learned potential PET-MAD, 64 runs (161 atoms): 1,928 to 7,036 s each on 4 vCPUs (AMD EPYC, Intel Xeon).", "r²SCAN relaxation, 127 runs (161 atoms): 103 to 718 s each on 16 vCPUs (AMD EPYC, Intel Xeon).", "HSE06 single point, 4 runs (161 atoms): 745 to 790 s each on 16 vCPUs (AMD EPYC, Intel Xeon)."]}